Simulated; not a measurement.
{"formula": "BaCaMn2O5", "space_group": "P4/mmm", "property": "band gap and magnetic moments under pressure", "method": {"name": "r²SCAN+U (U = 1.7 eV on Mn), from cells of slightly less and more volume with the shape and atoms relaxed, at 0 K", "program": "dft", "known_error": "In our tests of r²SCAN on nine mostly stiff crystals without moments, the gap's dE/d ln V was on average 1.0 eV from the measured one and its dE/dP 7 meV per GPa, though a soft crystal's error per GPa can be many times that, and those tests say nothing of a magnet's slopes."}, "notes": ["The remaining notes are on the crystal's structure and ground state.", "In our tests on oxides, the gap in r²SCAN with a U missed measured ones by 0.5 eV on average, and was about as often too wide as too narrow.", "r²SCAN+U can choose the wrong magnetic order, or give one to a crystal that really has none."], "caution": "Some of these results are doubtful; see the notes after them.", "values": {"gap_slope_with_pressure_meV_per_GPa": 3.0, "gap_slope_with_log_volume_eV": -0.4, "least_direct_gap_slope_with_log_volume_eV": null, "log_moment_slope_with_log_volume": 0.31, "hydrostatic_bulk_modulus_GPa": 130}, "structure": {"cell": {"a": 3.833, "c": 7.633}, "sites": [["Ba", "1a", 0, 0, 0], ["Ca", "1b", 0, 0, 0.5], ["Mn", "2h", 0.5, 0.5, 0.267], ["O", "1c", 0.5, 0.5, 0], ["O", "4i", 0, 0.5, 0.3009]], "relaxed_in": "r²SCAN+U (U = 1.7 eV on Mn)", "starting_structure": "a calculated one from the Alexandria database"}, "ground_state": {"method": "r²SCAN+U", "program": "dft", "energy_above_hull_meV_per_atom": 8, "band_gap_eV": 1.6, "magnetic_order": "antiferromagnetic"}, "notes_on_the_results": {"notes": ["With 2% less and more volume (steps of 0.02 in ln V), and the shape and atoms relaxed, in the same magnetic order, the pressure changes by +2.71 and −2.50 GPa, which is a bulk modulus of 130 GPa. Each 1% of volume changes a by 0.22% and c by 0.56%.", "The r²SCAN+U gap changes by +7 meV when squeezed and by −9 meV when stretched, so dE/d ln V is −0.40 eV and dE/dP is 3.0 meV per GPa.", "The least direct gap changes by −25 meV when squeezed and by −36 meV when stretched. Those make no single slope. The squeezed side alone gives a dE/d ln V of 1.27 eV and the stretched side −1.79, and neither counts as a result.", "The integral of the spin density's size, which is 0.86 μB per atom, changes by −0.62% when squeezed and by +0.62% when stretched, so d ln m/d ln V is 0.31.", "A slope of under 1 eV in the volume is within the method's error, so even its sign is unsure.", "The remaining notes are on the crystal's structure and ground state.", "In rougher runs, whose k-points may differ, another magnetic order lies only 2.9 meV per Mn above the one that is given, and has a gap in r²SCAN+U that is about 1.3 eV narrower."]}, "run_times": {"this_property": ["r²SCAN+U relaxation in a fixed cell, 5 runs (18 atoms, 245 k-points, spin-polarised): from 14 s (1 step) to 23 s (4 steps) on 16 vCPUs (AMD EPYC), summing to 87 s.", "r²SCAN+U single point with band energies, 3 runs (18 atoms, 245 k-points, bands at 30 k-points, spin-polarised): 11 to 15 s each on 16 vCPUs (AMD EPYC), summing to 39 s.", "Together these used 34 vCPU-minutes."]}}